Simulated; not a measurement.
{"formula": "CrCoIr3", "space_group": "P-1", "property": "Bader charges", "method": {"name": "r²SCAN, with Bader's analysis of the density", "program": "our DFT code", "known_error": "In our tests on over 100 crystals, our DFT code's and VASP's mean charges of an element differed by 0.01 e in the median, and by about 0.3 e at most, in perchlorates, where our DFT code's match a calculation with all the electrons."}, "notes": ["Sites are numbered by element in the order of the structure's list, and are given only where an element's atoms differ by 0.05 e or more.", "A Bader charge is not an oxidation state: in a salt it's usually smaller, and in an alloy it also counts how the atoms share the space.", "Our own script averages the atoms' charges, and gives any maximum of the density on a bond between two like atoms of a non-metal or metalloid to those atoms.", "Electrons between the atoms, as in an electride, count as an atom's unless the density has a maximum there.", "The values leave out spin–orbit coupling.", "The remaining notes are on the crystal's structure and ground state.", "r²SCAN puts the magnetic metals Cr, Fe and Co too low in energy beside many of their compounds, so one that has been made can seem unstable, most of all where that element is among its competing phases.", "r²SCAN can give a metal moments that are too large, or that the real one lacks, and can choose the wrong order."], "values": {"mean_charges_e": {"Cr": 1.02, "Co": 0.4, "Ir": -0.47}, "charges_of_unlike_sites_e": {"Ir1": -0.48, "Ir2": -0.53, "Ir3": -0.41}, "mean_basin_volumes_Å3": {"Cr": 9.1, "Co": 9.9, "Ir": 15.8}}, "structure": {"cell": {"a": 4.62, "b": 5.05, "c": 6.303, "alpha": 103.49, "beta": 110.87, "gamma": 90.62}, "sites": [["Cr", "2i", 0.1884, 0.4508, 0.2053], ["Co", "2i", 0.3818, 0.8563, 0.5964], ["Ir", "2i", 0.0191, 0.957, 0.2034], ["Ir", "2i", 0.2215, 0.3538, 0.5997], ["Ir", "2i", 0.4162, 0.7462, 1.0013]], "relaxed_in": "r²SCAN", "starting_structure": "a calculated one from the Alexandria database"}, "ground_state": {"method": "r²SCAN", "program": "our DFT code", "energy_above_hull_meV_per_atom": 122, "magnetic_order": "antiferromagnetic"}, "run_times": {"this_property": ["Our DFT code, r²SCAN single point with Bader charges (20 atoms, 384 k-points, spin-polarised): 10 min on 16 vCPUs (Intel Xeon)."]}}